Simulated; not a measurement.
{"what": "The passage of one K atom through monolayer h-BN with a six-atom hole (one ring) whose 6 rim atoms each carry one H.", "series": ["Metals through monolayer h-BN with a six-atom hole (one ring) whose 6 rim atoms each carry one H (the metal changes)", "K through openings in monolayer h-BN (the opening changes)", "K through sheets with a six-atom hole (one ring) whose 6 rim atoms each carry one H (the sheet changes)"], "method": "Plane-wave PAW DFT in our DFT code, with a smooth cutoff about 510 eV, Gaussian smearing of 0.01 eV, a dipole correction and a search for lower electronic states at each minimum and top. Structures, and every value that names no other method, are from r²SCAN+rVV10 on Γ alone, at its own lattice constant. The values of HSE06+rVV10, rev-vdW-DF2, RPBE are single points at those structures, and not their own minima or saddles. HSE06's rVV10 has our DFT code's own fitted damping. RPBE has no dispersion. The periodic cell is neutral, with one guest, and the sheet free-standing, with no substrate, metal film or field. Energies are static, with no zero-point or thermal terms, and with collinear spin and no spin–orbit coupling.", "search": "The learned potential PET-MAD-S 1.6 proposed the structures: it dropped the atom on up to ten spots of each face (or of one, where they're alike) and put it at 16 random places in the sheet, all within 3.5 Å of the defect's middle, and relaxed 8 ways through, of which 1 had its minima relaxed in DFT. The minima and tops given here were then relaxed in r²SCAN+rVV10, with every atom free and the cell fixed, the tops by a climbing elastic band. The atom was also dropped into the widest channel in r²SCAN+rVV10 itself. The path is the lowest over all those hops, which may be joined through copies by symmetry. Hops that looked far lower than the highest weren't climbed. No path was tried on which the atom stays behind in place of one of the sheet's, so a lower route may exist.", "lab_check": "The barriers are unchecked, as we found no measured one for a metal's passage through a known opening. Against related measurements, mostly on supported sheets or bulk crystals, r²SCAN+rVV10 missed two of our marks. Taking a top under the free atom's energy plus 0.3 eV as passable, it gave 4 of 5 reported outcomes (3 of them inferred with DFT's help), but not the only one that was blocked, Au at bilayer silica. For K on graphene it gave a binding 46% (0.46 eV) stronger, and a height just over 7% lower, than those on graphite, against marks of 25% and 7%. It met our marks on 6 bond lengths in graphene's holes (1.2% off on average; 4 are EXAFS fits of N-doped carbon powders) and on adatoms' sites and magnetism (5 of 6 right, but not Co's site).", "known_errors": "The search can miss a lower path or minimum. A second one, with other random starts and twice the effort, moved 5 of 58 random cases' barriers by over 0.1 eV: one down by 0.4 eV (53%), and four up by 8 to 14%. Another learned potential led DFT to a barrier over 0.1 eV lower in 2 of 27 (by 4 to 5%), and to such a deeper minimum in 1 of 28 (by 7% of its binding). Cells about twice as large moved 10 barriers by 0.05 eV on average (1.5% of their mean, but 45% of the smallest), and their binding energies by up to 7%, though the cases that depend most on the k-mesh weren't among them. In 4 cases VASP, on the same structures, differed by up to 0.02 eV in the barrier (at most 8%) and up to 0.13 eV in the binding energy (29% of that one).", "definitions": "A minimum counts if the guest has pulled none of the sheet's atoms from its place and lies within 4.3 Å of the defect's axis, or else only where no other was found. A landing is the lowest such one that an atom dropped from that side relaxed into, which can lie within the sheet, or at which the proposed paths stopped at over 0.5 Å from the middle on that side, if the way from there has the same top. A barrier is the path's top over that landing, so it leaves out the energy to get away again afterwards. The binding energy is the free atom's and the empty sheet's, less that of the deepest minimum that counts, which needn't lie on the path. A height is over the sheet's middle plane, as that lies about the atom. The solid metal is bcc K.", "empty_sheet": {"cell": "B33N33H6", "unstrained_lattice_constant_A": 2.499, "faces_are_alike": true, "widest_straight_channel_radius_to_the_nuclei_A": 1.73, "buckling_A": 0.03, "cell_moment_muB": {"r²SCAN+rVV10": 0.0, "HSE06+rVV10": 0.0, "rev-vdW-DF2": 0.0, "RPBE": 0.0}, "highest_filled_and_lowest_empty_level_from_the_upper_vacuum_eV": {"r²SCAN+rVV10": [-6.09, -1.19], "HSE06+rVV10": [-6.64, -1.07]}, "about": "This is the lowest form that was found from starts near the plain cut. One whose atoms have hopped to other sites could be lower.", "largest_move_as_the_opening_relaxed_A": 0.18}, "free_atom_moment_muB": {"r²SCAN+rVV10": 1.0, "HSE06+rVV10": 1.0, "rev-vdW-DF2": 1.0, "RPBE": 1.0}, "energies": {"barrier_from_above_eV": {"r²SCAN+rVV10": 1.63, "HSE06+rVV10": 1.84, "rev-vdW-DF2": 1.7, "RPBE": 1.65}, "binding_energy_eV": {"r²SCAN+rVV10": 0.23, "HSE06+rVV10": 0.2, "rev-vdW-DF2": 0.24, "RPBE": -0.05}, "top_over_the_free_atom_eV": {"r²SCAN+rVV10": 1.4, "HSE06+rVV10": 1.64, "rev-vdW-DF2": 1.46, "RPBE": 1.71}, "deepest_minimum_over_the_solid_metal_eV": {"r²SCAN+rVV10": 0.69}, "top_over_the_solid_metal_eV": {"r²SCAN+rVV10": 2.33}, "deepest_minimum_over_an_adatom_on_the_perfect_sheet_eV": {"r²SCAN+rVV10": -0.03, "HSE06+rVV10": 0.0, "rev-vdW-DF2": -0.02, "RPBE": -0.03}, "top_over_an_adatom_on_the_perfect_sheet_eV": {"r²SCAN+rVV10": 1.6, "HSE06+rVV10": 1.83, "rev-vdW-DF2": 1.68, "RPBE": 1.63}}, "agreement": {"barrier_from_above": "The 4 functionals span 0.21 eV (13% of r²SCAN+rVV10's value), and agree on the sign.", "binding_energy": "The 4 functionals span 0.29 eV (126% of r²SCAN+rVV10's value), and differ in sign.", "top_over_the_free_atom": "The 4 functionals span 0.31 eV (22% of r²SCAN+rVV10's value), and agree on the sign."}, "rates": {"about": "log₁₀ of the passages a second of an atom at the upper landing, by Arrhenius's law with an assumed, and not calculated, attempt frequency of 10¹³ per second. It leaves out getting away on the far side, and the atom's leaving by easier ways.", "at_100_C": {"r²SCAN+rVV10": -9.0, "HSE06+rVV10": -11.9, "rev-vdW-DF2": -10.0, "RPBE": -9.3, "spread_in_decades": 2.8}, "at_400_C": {"r²SCAN+rVV10": 0.8, "HSE06+rVV10": -0.8, "rev-vdW-DF2": 0.3, "RPBE": 0.6, "spread_in_decades": 1.6}}, "landing_from_above": {"height_A": 2.89, "nearest_neighbours_A": {"H": [3.07], "N": [3.16]}, "guest_hirshfeld_moment_muB": 0.69, "guest_bader_charge_e": 0.24, "largest_move_of_a_sheet_atom_A": 0.27, "cell_moment_muB": {"r²SCAN+rVV10": 1.0, "HSE06+rVV10": 1.0, "rev-vdW-DF2": 1.0, "RPBE": 1.0}, "highest_filled_and_lowest_empty_level_from_the_upper_vacuum_eV": {"r²SCAN+rVV10": [-2.52, -1.77], "HSE06+rVV10": [-2.59, -1.82]}}, "top_of_the_path": {"height_A": -0.06, "nearest_neighbours_A": {"H": [2.3, 2.32, 2.33, 2.34, 2.38, 2.43], "B": [2.8]}, "guest_hirshfeld_moment_muB": 0.17, "guest_bader_charge_e": 0.77, "largest_move_of_a_sheet_atom_A": 1.32, "cell_moment_muB": {"r²SCAN+rVV10": 1.0, "HSE06+rVV10": 1.0, "rev-vdW-DF2": 1.0, "RPBE": 1.0}, "highest_filled_and_lowest_empty_level_from_the_upper_vacuum_eV": {"r²SCAN+rVV10": [-2.27, -1.54], "HSE06+rVV10": [-2.51, -1.4]}, "energy_of_bending_the_sheet_alone_eV": 1.61}, "path": {"about": "From above to below, in r²SCAN+rVV10. Energies count from the landing from above, and the images' include the smearing's entropy.", "steps": [{"minimum_eV": 0.0, "height_A": 2.89, "nearest_neighbours_A": {"H": [3.07], "N": [3.16]}}, {"hop": "climbed", "top_eV": 1.63, "images_height_A": [2.89, 2.84, 2.51, 1.65, -0.06, -1.43, -2.28, -2.85, -2.89], "images_eV": [0.0, 0.05, 0.26, 0.82, 1.63, 0.95, 0.29, 0.02, 0.0], "images_cell_moment_muB": [1.0, 1.0, 1.0, 1.0, 1.0, 1.0, 1.0, 1.0, 1.0]}, {"minimum_eV": 0.0, "height_A": -2.89, "nearest_neighbours_A": {"H": [3.07], "N": [3.16]}}], "crosses_this_far_from_the_axis_A": 0.1}, "structures": {"about": "Cartesian positions in Å, from r²SCAN+rVV10, of the guest and of 24 of the sheet's atoms about its way.", "cell": [[14.996, 0.0, 0.0], [-7.498, 12.987, 0.0], [0.0, 0.0, 14.0]], "empty": ["B -1.25 3.62 0.00", "N 0.00 2.95 0.00", "B 2.51 -2.89 0.01", "N 2.56 -1.48 0.01", "B 2.53 1.46 0.01", "N 3.75 0.73 0.01", "B 1.25 3.62 0.00", "N 2.51 2.89 0.01", "B 3.76 -0.72 0.01", "N -3.75 0.73 -0.01", "B -2.51 -2.89 -0.01", "N -1.25 -3.62 -0.01", "B -3.76 -0.72 -0.01", "N -2.56 -1.48 -0.02", "B -2.53 1.46 -0.01", "N -2.51 2.89 0.00", "B 0.00 -2.92 0.00", "N 1.25 -3.62 0.00", "H 0.00 -1.73 -0.01", "H -1.69 -0.97 -0.02", "H -1.50 0.86 -0.01", "H 0.00 1.95 0.01", "H 1.50 0.86 0.01", "H 1.69 -0.97 0.02"], "landing_from_above": ["K 1.49 -0.87 2.81", "B -1.25 3.62 0.04", "N 0.00 2.95 0.04", "B 2.51 -2.90 -0.09", "N 2.56 -1.48 -0.11", "B 2.53 1.46 -0.03", "N 3.75 0.73 -0.07", "B 1.25 3.62 0.02", "N 2.51 2.89 -0.01", "B 3.77 -0.72 -0.08", "N -3.75 0.73 0.04", "B -2.51 -2.89 0.01", "N -1.25 -3.61 -0.01", "B -3.76 -0.72 0.04", "N -2.56 -1.48 0.03", "B -2.53 1.46 0.04", "N -2.51 2.89 0.05", "B 0.00 -2.92 -0.04", "N 1.25 -3.62 -0.07", "H 0.00 -1.72 -0.05", "H -1.69 -0.97 0.04", "H -1.49 0.86 0.03", "H 0.00 1.95 0.05", "H 1.49 0.86 -0.05", "H 1.69 -0.98 -0.25"], "top_of_the_path": ["K 0.06 -0.09 -0.03", "B -1.25 3.63 -0.41", "N 0.03 2.97 -0.42", "B 2.51 -2.93 0.51", "N 2.61 -1.51 0.81", "B 2.59 1.53 0.63", "N 3.78 0.74 0.54", "B 1.26 3.62 -0.06", "N 2.51 2.89 0.17", "B 3.79 -0.73 0.58", "N -3.78 0.73 -0.63", "B -2.50 -2.92 -0.20", "N -1.27 -3.61 0.04", "B -3.77 -0.74 -0.51", "N -2.58 -1.52 -0.56", "B -2.61 1.51 -0.85", "N -2.52 2.91 -0.58", "B -0.02 -2.86 0.36", "N 1.26 -3.62 0.39", "H -0.15 -2.03 1.26", "H -1.75 -1.18 -1.03", "H -1.64 0.96 -1.32", "H 0.08 2.08 -0.86", "H 1.64 1.07 1.18", "H 1.82 -1.11 1.29"]}, "run_times": ["relaxation with r²SCAN+rVV10 in our DFT code (2 atoms): 4 s on 8 vCPUs (AMD EPYC).", "starting structures, relaxed by the learned potential PET-MAD-S 1.6 (72 atoms): 82 s on 4 vCPUs (AMD EPYC).", "r²SCAN+rVV10 relaxations in our DFT code, with searches for lower electronic states, 9 runs (72 to 73 atoms): 31 to 199 s each on 16 vCPUs (AMD EPYC, Intel Xeon).", "a search for resting places and paths, by the learned potential PET-MAD-S 1.6 (73 atoms): 541 s on 8 vCPUs (Intel Xeon).", "r²SCAN+rVV10 climbing elastic band in our DFT code, with a search for lower electronic states at its top (73 atoms): 1,225 s on 16 vCPUs (AMD EPYC).", "single points in our DFT code, with searches for lower electronic states, by r²SCAN+rVV10, rev-vdW-DF2, RPBE, 4 runs (1 to 73 atoms): 69 to 104 s each on 16 vCPUs (AMD EPYC).", "HSE06+rVV10 single point in our DFT code, started from r²SCAN+rVV10's, with searches for lower electronic states, 4 runs (1 to 73 atoms): 12 to 22 s each on one H200.", "single points in our DFT code, with searches for lower electronic states, by r²SCAN+rVV10 (72 atoms): 27 s on 16 vCPUs (AMD EPYC).", "r²SCAN+rVV10 relaxation of the solid metal in our DFT code (1 atoms): 16 s on 8 vCPUs (AMD EPYC)."]}